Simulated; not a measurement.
{"formula": "Y5SnGe2", "space_group": "I4/mcm", "property": "magnetic ground state among collinear orders", "method": {"name": "r²SCAN", "program": "dft", "known_error": "On metals with no moment on V to Ni or in an f shell in our tests, it told rightly whether a magnet has a net moment or is an antiferromagnet in 4 of 7, gave moments to 7 of 18 that have no magnetic order, and made weak magnets' moments several times too large. Its competing phases and elements may have used any of our builds. Put on one zero, their energies agreed within 0.13 meV per atom in nine of ten, but about one magnetic run in fifty ended in another state."}, "notes": ["The moments are spins alone, and a site's is that within a sphere whose radius is about 0.4 of its atom's shortest bond.", "A label such as Y1 counts that element's sites, in the structure's order.", "The values with spin–orbit coupling rest on a further run, with no atom moved and the spins started along c. All the others leave it out.", "The polarisation is averaged over about 0.1 eV."], "caution": "Some of these results are doubtful; see the notes after them.", "values": {"magnetic_order": "ferromagnetic", "kind_of_order_is_decided_in_this_method": false, "net_moment_μB_per_formula_unit": 0.85, "magnetisation_T": 0.047, "site_moments_μB": {"Y1": 0.08, "Y2": 0.07, "Sn": -0.06}, "spin_polarisation_at_fermi_level_percent": 64, "with_spin_orbit": {"net_spin_moment_μB_per_formula_unit": 0.93}, "without_it_on_the_same_k_points": {"net_spin_moment_μB_per_formula_unit": 0.93}, "list_of_orders": [{"order": "parallel spins", "energy_meV_per_magnetic_atom": 0}, {"order": "parallel spins (0.2 μB on Y)", "energy_meV_per_magnetic_atom": 4.3}, {"order": "no moments", "energy_meV_per_magnetic_atom": 6.1}]}, "structure": {"cell": {"a": 7.9, "c": 13.57}, "sites": [["Y", "4c", 0, 0, 0], ["Y", "16l", 0.1559, 0.6559, 0.1411], ["Sn", "4a", 0, 0, 0.25], ["Ge", "8h", 0.3505, 0.8505, 0]], "relaxed_in": "r²SCAN", "starting_structure": "a calculated one from the Alexandria database"}, "ground_state": {"method": "r²SCAN", "program": "dft", "energy_above_hull_meV_per_atom": 31}, "notes_on_the_results": {"notes": ["By their coarse meshes of k-points, the list's energies can be several meV off.", "The magnetic order is undecided, since the lowest states are too close to rank with confidence. One of them has a net moment of 1.6 μB per formula unit, and the values are for another. DFT often gives a metal weak moments that the real one lacks, so this one's may not be real.", "No state is clearly lower than this one, of those found from 64 collinear starts. The list's distances and energies, per Y, are from rougher runs with fewer k-points, on the structure relaxed from parallel spins. With the two compared states relaxed and with the full k-points, the best other state lies 5.2 meV per Y higher. One rougher run, whose opposed spins are slight within the atomic spheres, ended 1.9 meV per Y above parallel spins, and isn't counted among the other states. So parallel spins may lead by less or not at all."]}}